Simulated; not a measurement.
{"formula": "TaAl3", "space_group": "I4/mmm", "property": "relaxed structure and ground state", "method": {"name": "r²SCANh", "program": "dft", "in_general": "The crystal is relaxed with density functional theory in a plane-wave PAW code, using r²SCANh, a hybrid of r²SCAN with a tenth of exact exchange, with spin. DFT starts from a learned potential's guess (PET-MAD or PET-OMat) where that lies near the starting structure, and from the starting structure too where the guess goes far. A few collinear magnetic orders are tried wherever a moment survives, and the relaxation keeps the starting symmetry unless such an order lowers it. All this is at 0 K, for perfectly ordered crystals, without zero-point energy, spin–orbit coupling, a Hubbard U or long-range dispersion forces. Here r²SCAN relaxes each crystal first and searches its magnetic orders. r²SCANh then relaxes it again on a coarser k-mesh, and its energy is corrected to the usual mesh by the change that r²SCAN shows between the two. That leaves an error of about 2 meV per atom in an insulator, and up to 20 in a metal. Where both functionals give a crystal no moments and a gap of over 0.15 eV, and r²SCAN shows that the coarser mesh displaces its structure, that is corrected in the same way."}, "notes": ["r²SCANh began from r²SCAN's result, and ran on a coarser k-mesh. Its energy is corrected to the usual mesh by the change that r²SCAN shows between the two, which in a metal leaves it uncertain by 5 to 20 meV per atom."], "structure": {"cell": {"a": 3.829, "c": 8.498}, "sites": [["Ta", "2a", 0, 0, 0], ["Al", "2b", 0, 0, 0.5], ["Al", "4d", 0, 0.5, 0.25]], "relaxed_in": "r²SCANh", "starting_structure": "a measured one from the Crystallography Open Database", "before_relaxation": {"space_group": "I4/mmm", "cell": {"a": 3.841, "c": 8.54}, "sites": [["Ta", "2a", 0, 0, 0], ["Al", "2b", 0, 0, 0.5], ["Al", "4d", 0, 0.5, 0.25]]}}, "values": {"volume_Å3_per_atom": 15.58, "density_g_per_cm3": 6.98, "formation_energy_eV_per_atom": -0.409, "band_gap_eV": 0.0, "magnetic_order": "none"}, "measured": ["Measured at an unlisted temperature: a = 3.841 Å and c = 8.540 Å (Condron et al., Inorganic Chemistry, 2003; COD 4312726). The relaxed volume is 1.1% smaller."], "notes_on_the_results": {"notes": ["Relaxed TaAl₃: space group I4/mmm, 4 atoms in the primitive cell, 15.58 Å³ per atom, 6.98 g/cm³", "Neighbours: Ta has 12 Al (4 at 2.71 and 8 at 2.86 Å) [cuboctahedron]. Al1 has 4 Ta at 2.71 Å and 8 Al at 2.86 Å [cuboctahedron]. Al2 has 8 Al (4 at 2.71 and 4 at 2.86 Å) and 4 Ta at 2.86 Å [cuboctahedron]. The shortest Ta–Ta distance is 3.83 Å.", "Formation energy: −0.409 eV per atom, from bcc Ta (space group Im-3m) and fcc Al (space group Fm-3m).", "Magnetism: no moments. No lower state with moments came from a search in r²SCAN, or from a start with high spins in r²SCANh.", "r²SCAN had relaxed the crystal to 15.64 Å³ per atom.", "Band gap (r²SCANh): none, so it is a metal."]}, "run_times": {"this_calculation": ["r²SCAN single point, 5 runs (4 atoms): from 3 s (512 k-points, spin-polarised, light settings) to 11 s (3,456 k-points) on 4 vCPUs, summing to 26 s.", "r²SCAN relaxation, 2 runs (4 atoms, 5 steps): 5 s (600 k-points) and 10 s (3,456 k-points) on 4 vCPUs (AMD EPYC).", "r²SCANh single point, 3 runs (4 atoms, 432 k-points): from 19 s to 45 s (spin-polarised) on 16 vCPUs (AMD EPYC), summing to 1.8 min.", "r²SCANh relaxation (4 atoms, 432 k-points, 4 steps): 49 s on 16 vCPUs (AMD EPYC).", "Together these used 44 vCPU-minutes."]}}